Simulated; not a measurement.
{"formula": "BaMg2(BO3)2", "space_group": "P-1", "property": "infrared spectrum", "method": {"name": "r²SCAN, from the harmonic vibrations at Γ and the Born charges", "program": "dft", "known_error": "In our tests of r²SCAN on 200 measured infrared and Raman lines of 41 crystals, half of the frequencies were within 1.6% and nine in ten within 7%, soft ones worst, but no intensity was compared with a measurement."}, "notes": ["By symmetry, the optical modes are 15Ag, seen in Raman spectra alone; and 15Au, seen in infrared spectra alone.", "Only a few kinds of bond are examined in naming a mode's motion, so it may also stretch others.", "The lines are at their harmonic, transverse frequencies. Stability away from Γ wasn't calculated. Intensities are areas, averaged over directions and for a mole of the formula as it's written. A relative one has the largest as 100, and is null where symmetry forbids the line. Only the main shares of the kinetic energy are given.", "The remaining notes are on the crystal's structure and ground state.", "The gap in r²SCAN is typically 20 to 30% too narrow, by our tests."], "caution": "Some of these results are doubtful; see the notes after them.", "structure": {"cell": {"a": 4.975, "b": 5.183, "c": 6.91, "alpha": 86.47, "beta": 73.28, "gamma": 62.34}, "sites": [["Ba", "1a", 0, 0, 0], ["Mg", "2i", 0.4243, 0.3219, 0.6433], ["B", "2i", 0.2685, 0.3068, 0.2723], ["O", "2i", 0.0225, 0.535, 0.2233], ["O", "2i", 0.3368, 0.022, 0.2404], ["O", "2i", 0.478, 0.3542, 0.3465]], "relaxed_in": "r²SCAN", "starting_structure": "a calculated one from the Alexandria database"}, "values": {"infrared_active_lines": 15, "strongest_line_cm-1": 1302, "its_intensity_km_per_mol": 2508, "total_intensity_km_per_mol": 7268, "highest_polar_longitudinal_frequency_cm-1": 1424, "lines": [{"frequency_cm-1": 72, "symmetry": "Au", "relative_intensity": 4, "raman_active": false, "kinetic_energy": "O 62%, Ba 29%"}, {"frequency_cm-1": 94, "symmetry": "Ag", "relative_intensity": null, "raman_active": true, "kinetic_energy": "O 62%, Mg 27%", "motion": "shifts BO₃ groups"}, {"frequency_cm-1": 96, "symmetry": "Au", "relative_intensity": 5, "raman_active": false, "kinetic_energy": "Ba 46%, O 43%"}, {"frequency_cm-1": 128, "symmetry": "Au", "relative_intensity": 3, "raman_active": false, "kinetic_energy": "Ba 43%, O 40%"}, {"frequency_cm-1": 146, "symmetry": "Ag", "relative_intensity": null, "raman_active": true, "kinetic_energy": "O 82%", "motion": "shifts BO₃ groups"}, {"frequency_cm-1": 156, "symmetry": "Au", "relative_intensity": 3, "raman_active": false, "kinetic_energy": "O 42%, Ba 40%"}, {"frequency_cm-1": 186, "symmetry": "Ag", "relative_intensity": null, "raman_active": true, "kinetic_energy": "O 76%"}, {"frequency_cm-1": 205, "symmetry": "Au", "relative_intensity": 1, "raman_active": false, "kinetic_energy": "O 81%", "motion": "turns BO₃ groups"}, {"frequency_cm-1": 208, "symmetry": "Ag", "relative_intensity": null, "raman_active": true, "kinetic_energy": "O 76%, Mg 23%", "motion": "turns BO₃ groups"}, {"frequency_cm-1": 239, "symmetry": "Ag", "relative_intensity": null, "raman_active": true, "kinetic_energy": "O 61%, Mg 37%"}, {"frequency_cm-1": 342, "symmetry": "Ag", "relative_intensity": null, "raman_active": true, "kinetic_energy": "O 75%, B 17%", "motion": "shifts BO₃ groups"}, {"frequency_cm-1": 356, "symmetry": "Au", "relative_intensity": 15, "raman_active": false, "kinetic_energy": "O 66%, Mg 32%"}, {"frequency_cm-1": 380, "symmetry": "Au", "relative_intensity": 16, "raman_active": false, "kinetic_energy": "O 59%, Mg 39%"}, {"frequency_cm-1": 394, "symmetry": "Ag", "relative_intensity": null, "raman_active": true, "kinetic_energy": "O 48%, Mg 47%", "motion": "stretches Mg–O"}, {"frequency_cm-1": 429, "symmetry": "Au", "relative_intensity": 18, "raman_active": false, "kinetic_energy": "Mg 55%, O 39%", "motion": "stretches Mg–O"}, {"frequency_cm-1": 457, "symmetry": "Ag", "relative_intensity": null, "raman_active": true, "kinetic_energy": "Mg 48%, O 46%"}, {"frequency_cm-1": 473, "symmetry": "Ag", "relative_intensity": null, "raman_active": true, "kinetic_energy": "Mg 57%, O 42%", "motion": "stretches Mg–O"}, {"frequency_cm-1": 501, "symmetry": "Au", "relative_intensity": 18, "raman_active": false, "kinetic_energy": "Mg 50%, O 45%", "motion": "stretches Mg–O"}, {"frequency_cm-1": 618, "symmetry": "Au", "relative_intensity": 3, "raman_active": false, "kinetic_energy": "O 74%", "motion": "bends BO₃ groups"}, {"frequency_cm-1": 628, "symmetry": "Ag", "relative_intensity": null, "raman_active": true, "kinetic_energy": "O 76%", "motion": "bends BO₃ groups"}, {"frequency_cm-1": 660, "symmetry": "Au", "relative_intensity": 4, "raman_active": false, "kinetic_energy": "O 80%", "motion": "bends BO₃ groups"}, {"frequency_cm-1": 681, "symmetry": "Ag", "relative_intensity": null, "raman_active": true, "kinetic_energy": "O 74%, Mg 15%", "motion": "bends BO₃ groups"}, {"frequency_cm-1": 752, "symmetry": "Au", "relative_intensity": 13, "raman_active": false, "kinetic_energy": "B 77%, O 22%", "motion": "bends BO₃ groups"}, {"frequency_cm-1": 772, "symmetry": "Ag", "relative_intensity": null, "raman_active": true, "kinetic_energy": "B 73%, O 26%", "motion": "bends BO₃ groups"}, {"frequency_cm-1": 954, "symmetry": "Au", "relative_intensity": 6, "raman_active": false, "kinetic_energy": "O 96%", "motion": "stretches B–O symmetrically"}, {"frequency_cm-1": 964, "symmetry": "Ag", "relative_intensity": null, "raman_active": true, "kinetic_energy": "O 99%", "motion": "stretches B–O symmetrically"}, {"frequency_cm-1": 1198, "symmetry": "Au", "relative_intensity": 82, "raman_active": false, "kinetic_energy": "B 70%, O 30%", "motion": "stretches B–O antisymmetrically"}, {"frequency_cm-1": 1216, "symmetry": "Ag", "relative_intensity": null, "raman_active": true, "kinetic_energy": "B 70%, O 30%", "motion": "stretches B–O antisymmetrically"}, {"frequency_cm-1": 1302, "symmetry": "Au", "relative_intensity": 100, "raman_active": false, "kinetic_energy": "B 74%, O 26%", "motion": "stretches B–O antisymmetrically"}, {"frequency_cm-1": 1317, "symmetry": "Ag", "relative_intensity": null, "raman_active": true, "kinetic_energy": "B 74%, O 26%", "motion": "stretches B–O antisymmetrically"}]}, "ground_state": {"method": "r²SCAN", "program": "dft", "energy_above_hull_meV_per_atom": 71, "magnetic_order": "none"}, "notes_on_the_results": {"notes": ["The second strongest line, at 1198 cm⁻¹, is 82% as strong as the strongest, so a small error could make them change places.", "The Born charges, as means over directions and each element's atoms, are 2.61 for Ba, 1.94 for Mg, 1.94 for B and −1.73 for O. A line's dipole needn't follow from the mean Born charges, since their principal values run from 0.48 to 2.80 for B and from −2.56 to −1.05 for O."]}, "run_times": {"this_property": ["r²SCAN DFPT Γ-point phonons, permittivity and Born charges with their ground state (11 atoms, 75 k-points, further k-points of its own for the field's response): 14 s on 16 vCPUs (AMD EPYC)."]}}